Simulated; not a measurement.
{"formula": "NpPS", "space_group": "Cm", "property": "plasma frequency and Fermi velocity", "method": {"name": "r²SCAN", "program": "The DFT code and BoltzTraP2 26.3.1", "known_error": "In our tests on 28 metals, its plasma frequencies missed the measured ones by 13% in the median and were mostly too high, most of all in the magnets Fe and FeSn, at 1.7 and 2.6 times the measured."}, "notes": ["BoltzTraP2 interpolated the bands from 1214 irreducible k-points. The sums over the Fermi surface are at 300 K, without spin–orbit coupling. The plasma frequency is Drude's, unscreened. All electrons are taken to have one mean free path λ, which isn't calculated. Correlations that make electrons heavier are left out.", "In reality an actinide's 5f bands are much changed by spin–orbit coupling and by correlation, which are left out, so these figures are only a rough guide wherever those bands reach the Fermi level.", "These are the figures of the magnetic order that is given, and can change much with that order.", "The remaining notes are on the crystal's structure and ground state.", "The crystal's structure is within 0.1 Å of space group Imm2.", "A partly filled 5f shell has several states in r²SCAN, and a calculation can end in one that is up to 0.1 eV per atom above the lowest, with another gap and another ranking of the magnetic orders. In our tests, r²SCAN's volumes for metals with moments on uranium, plutonium or americium ran from 6% too small to 15% too large. An order of the 5f electrons can distort a crystal far more here than it really does: in our tests it strained a cubic one by 3.5%.", "The ground state's moments on neptunium are the spins alone, without the orbital moments that spin–orbit coupling brings. The real moments on neptunium, and their order, may be quite different, and in many such metals they vanish.", "DFT can miss strong correlation in the 5f bands of neptunium, so the real states at the Fermi level may be quite different.", "r²SCAN can give a metal moments that are too large, or that the real one lacks, and can choose the wrong order."], "caution": "Some of these results are doubtful; see the notes after them.", "structure": {"cell": {"a": 17.183, "b": 3.764, "c": 3.922, "beta": 103.13}, "sites": [["Np", "2a", 0, 0, 0], ["Np", "2a", 0.2785, 0, 0.2812], ["P", "2a", 0.1379, 0, 0.665], ["P", "2a", 0.6406, 0, 0.0306], ["S", "2a", 0.454, 0, 0.4505], ["S", "2a", 0.8253, 0, 0.8208]], "relaxed_in": "r²SCAN", "starting_structure": "a calculated one from the Open Quantum Materials Database"}, "values": {"plasma_frequency_eV": 1.27, "rms_fermi_velocity_1e5_m_per_s": 2.66, "resistivity_times_mean_free_path_1e-16_ohm_m2": 91.6, "lowest_plasma_frequency_eV": 0.29, "highest_plasma_frequency_eV": 1.64, "resistivity_times_mean_free_path_along_best_axis_1e-16_ohm_m2": 59.5, "resistivity_times_mean_free_path_along_worst_axis_1e-16_ohm_m2": null, "spin_polarisation_of_current_percent": 13}, "ground_state": {"method": "r²SCAN", "program": "dft", "energy_above_hull_meV_per_atom": 17, "magnetic_order": "ferrimagnetic", "kind_of_order_is_decided_in_this_method": false}, "notes_on_the_results": {"notes": ["The plasma frequency is 1.64 eV along b, 1.43 along c and 0.29 normal to the bc plane, with a root mean square of 1.27.", "The resistivity times λ is 59.5 × 10⁻¹⁶ Ω m² along c, 65.9 along b and 1300 normal to the bc plane, with a harmonic mean of 91.6. A product of over 999 isn't given as a value, since it is only rough, and the k-mesh's noise can make it far too low.", "The mean plasma frequency is 0.84 eV for the spin of the positive moments and 0.95 eV for the spin of the negative moments, which add in squares. In these sums the two spins have 0.08 and 0.10 states per eV and atom, with root-mean-square velocities of 2.60 and 2.72 × 10⁵ m/s. With one relaxation time, the current's spin polarisation is 13%, in favour of the spin of the negative moments.", "In this method it has few carriers, whose number rests on a slight overlap of the bands, so these figures are only rough.", "The remaining notes are on the crystal's structure and ground state.", "The crystal's relaxation began in space group I4/mmm with 6 atoms in the primitive cell, and didn't keep that symmetry.", "The crystal lies 17 meV per atom above another structure of this formula, one built by analogy with a form of CePS, in space group I4mm.", "Its opposed Np moments are equal, as in an antiferromagnet, and it counts as ferrimagnetic only because no symmetry relates their sites.", "Against the structure on which the magnetic orders were first compared, the lowest one's relaxation strains the crystal by up to 3.4% and shifts atoms by up to 0.36 Å.", "Spin–orbit coupling takes the ground state's density of states at the Fermi level from 0.17 to 0.22 per eV per atom."]}, "run_times": {"this_property": ["r²SCAN single point with band energies, 5 runs (6 atoms, 720 k-points, spin-polarised): from 51 s (bands at 164 k-points) to 2.2 min (bands at 457 k-points) on 16 vCPUs, summing to 6.4 min.", "BoltzTraP2, band interpolation and Boltzmann transport, 3 runs (6 atoms, 8 bands): from 5 s (164 irreducible k-points) to 13 s (1,214 irreducible k-points) on 4 vCPUs (AMD EPYC), summing to 24 s.", "Together these used 1.7 vCPU-hours."]}}